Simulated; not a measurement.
{"material": "PtSn on In₂AsP(001)", "family": "metallic compounds on III–V and II–VI semiconductors", "design": {"semiconductor": "In2AsP", "face": "(001)", "contact": "PtSn"}, "name": "PtSn on In₂AsP(001)", "semiconductor": "In2AsP", "semiconductor_face": "(001)", "contact": "PtSn", "contact_structure": "relaxed from COD 1539840", "contact_space_group": "P6_3/mmc", "spin": "none, so any magnetic order is left out", "terminating_element": null, "segregated_element": null, "method": "Periodic cells of alternating semiconductor and contact, each with two interfaces and its own orientation of the contact, which takes the strain. The learned potential PET-MAD chose each cell's endings and arrangement. Our DFT code then relaxed all but the semiconductor's middle in r²SCAN (PAW, 480 eV). A barrier joins r²SCAN's Fermi level to the bulk's HSE06 band edges through the electrostatic potential in that middle, with spin–orbit coupling in the valence edge. It and the interface energy are means of the cell's two interfaces. The interface energy is against the bulk semiconductor and the strained contact, whose strain energy is the learned potential's, at the chemical potentials given, which are in the middle of any range that is left free, and against the pure element for any added atoms. That with no reservoir has each cell at the potentials that favour it least, of those that the two crystals allow with the difference between the two mixed elements held as given. A relaxation has settled once its forces are under 0.12 eV/Å and the next step promises under 0.03 eV, or once they are under 0.35 eV/Å and two steps have gained under 0.03 eV.", "check_against_measurements": {"summary": "This method failed its comparison with measurements on such contacts. Against 47 published barriers of cleanly laid contacts on III–V crystals, nearly all pure metals and two on an antimony-covered face, it was 0.30 eV off (root mean square), and 0.19 eV too low on average. The difference between two contacts on one crystal was 0.22 eV off, which is worse than the 0.17 eV of predicting none, though the difference between two semiconductors under one metal did beat that. These compounds, the ordered alloys and interface energies are unchecked. So these values are this method's, and aren't known to be a real contact's.", "properties": {}}, "notes": ["with one cell, the barrier is that of the arrangement found, and another search could give a different one", "arsenic's chemical potential is against its layers as r²SCAN relaxed them, which lie much further apart than in grey arsenic", "every interface is clean and at 0 K; the search lets the outer 3 to 4 Å of each crystal mix, which for a reactive metal can take up most or all of the contact, as that may be only 11 Å thick", "the search is short and can miss the lowest arrangement, and the barriers have no image lowering or band bending", "the k-mesh is shifted to leave out the zone's centre, so states at a band's very edge aren't sampled; a negative barrier means that the Fermi level lies in the band, and its size is rough", "VASP supplied the band edges' small steps from the k-mesh to the true extrema, and the spin–orbit shift", "the two mixed elements' chemical potentials differ as the energies of formation of InAs and InP do, or as nearly as the contact allows", "In₂AsP is an ordered crystal, which stands for the alloy with equal parts"], "caution": "Some of these results are doubtful; see the notes after them.", "electron_barrier_eV": 0.11, "hole_barrier_eV": 0.64, "hse06_band_gap_eV": 0.75, "interface_energy_J_per_m2": 0.87, "interface_energy_with_no_reservoir_J_per_m2": 1.18, "values_are": "means over the cells", "cells_without_a_result": 0, "barrier_standard_error_eV": 0.15, "barrier_standard_error_is": "from the difference between a cell's two interfaces", "chemical_potentials_against_the_elements_eV": {"In": -0.37, "As": -0.39, "P": -0.37, "Pt": -0.67, "Sn": -0.67}, "cells": [{"contact_face": "(10-11)", "contact_strains_percent": [2.7, -2.6], "area_angstrom2": 108.3, "formula": "As26In54P24Pt36Sn40", "electron_barrier_eV": 0.11, "hole_barrier_eV": 0.64, "interface_energy_J_per_m2": 0.87, "rough_electron_barriers_at_the_semiconductors_upper_and_lower_faces_from_the_field_in_its_middle_eV": [-0.04, 0.25], "k_mesh": [4, 2, 1], "largest_force_eV_per_angstrom": 0.038, "relaxation_settled": true, "thickest_mixed_layer_angstrom": 0.0, "contact_atoms": 76, "contact_atoms_over_3.6_angstrom_from_the_semiconductors": 54, "structure_from_the_learned_potential": {"lattice_angstrom": [[8.495, 0.0, 0.0], [0.0, 12.744, 0.0], [-3.002, -1.193, 41.348]], "species": ["Pt", "Pt", "Pt", "Pt", "Sn", "Sn", "Sn", "Sn", "Pt", "Pt", "Pt", "Pt", "Sn", "Sn", "Sn", "Sn", "Pt", "Pt", "Pt", "Pt", "Sn", "Sn", "Sn", "Sn", "In", "In", "In", "In", "In", "In", "As", "As", "As", "As", "As", "As", "In", "In", "In", "In", "In", "In", "P", "P", "P", "P", "P", "P", "In", "In", "In", "In", "In", "In", "As", "As", "As", "As", "As", "As", "In", "In", "In", "In", "In", "In", "P", "P", "P", "P", "P", "P", "In", "In", "In", "In", "In", "In", "As", "As", "As", "As", "As", "As", "In", "In", "In", "In", "In", "In", "P", "P", "P", "P", "P", "P", "In", "In", "In", "In", "In", "In", "As", "As", "As", "As", "As", "As", "In", "In", "In", "In", "In", "In", "P", "P", "P", "P", "P", "P", "In", "In", "In", "In", "In", "In", "As", "As", "Sn", "Sn", "Sn", "Sn", "Pt", "Pt", "Pt", "Pt", "Sn", "Sn", "Sn", "Sn", "Pt", "Pt", "Pt", "Pt", "Sn", "Sn", "Sn", "Sn", "Pt", "Pt", "Sn", "Sn", "Sn", "Sn", "Pt", "Pt", "Pt", "Pt", "Pt", "Pt", "Sn", "Sn", "Sn", "Sn", "Pt", "Pt", "Pt", "Pt", "Sn", "Sn", "Sn", "Sn", "Pt", "Pt", "Pt", "Pt", "Sn", "Sn", "Sn", "Sn"], "cartesian_positions_angstrom": [[2.979, 0.375, -17.485], [7.226, 0.375, -17.485], [5.122, 6.729, -17.422], [0.875, 6.729, -17.42], [7.256, 8.491, -17.16], [3.008, 8.491, -17.16], [5.099, 2.128, -17.184], [0.852, 2.128, -17.184], [7.205, 10.898, -15.868], [2.958, 10.898, -15.868], [0.884, 4.492, -15.829], [5.131, 4.492, -15.829], [7.148, 0.586, -14.796], [2.9, 0.586, -14.796], [5.329, 6.964, -14.691], [1.082, 6.964, -14.69], [3.191, 8.594, -14.415], [7.438, 8.594, -14.415], [0.789, 2.106, -14.324], [5.037, 2.106, -14.325], [7.207, 3.852, -14.217], [2.96, 3.852, -14.217], [0.913, 10.426, -14.07], [5.16, 10.426, -14.07], [0.553, 0.158, -12.302], [4.8, 0.158, -12.302], [3.882, 7.84, -11.938], [8.13, 7.84, -11.938], [4.156, 4.907, -11.817], [8.404, 4.907, -11.817], [2.569, 0.018, -10.636], [6.816, 0.018, -10.636], [6.053, 8.483, -10.488], [1.805, 8.483, -10.488], [6.267, 4.236, -10.406], [2.019, 4.236, -10.406], [6.387, 10.667, -9.01], [6.382, 2.045, -8.968], [6.36, 6.396, -8.895], [2.14, 10.667, -9.01], [2.135, 2.045, -8.968], [2.113, 6.396, -8.895], [8.495, 10.62, -7.501], [8.495, 2.124, -7.501], [8.495, 6.372, -7.501], [4.247, 10.62, -7.501], [4.247, 2.124, -7.501], [4.247, 6.372, -7.501], [0.0, 0.0, -6.048], [0.0, 4.248, -6.048], [0.0, 8.496, -6.048], [4.247, 0.0, -6.048], [4.247, 4.248, -6.048], [4.247, 8.496, -6.048], [6.371, 12.744, -4.501], [6.371, 4.248, -4.501], [6.371, 8.496, -4.501], [2.124, 12.744, -4.501], [2.124, 4.248, -4.501], [2.124, 8.496, -4.501], [6.371, 10.62, -2.952], [6.371, 2.124, -2.952], [6.371, 6.372, -2.952], [2.124, 10.62, -2.952], [2.124, 2.124, -2.952], [2.124, 6.372, -2.952], [8.495, 10.62, -1.5], [8.495, 2.124, -1.5], [8.495, 6.372, -1.5], [4.247, 10.62, -1.5], [4.247, 2.124, -1.5], [4.247, 6.372, -1.5], [0.0, 0.0, -0.047], [0.0, 4.248, -0.047], [0.0, 8.496, -0.047], [4.247, 0.0, -0.047], [4.247, 4.248, -0.047], [4.247, 8.496, -0.047], [6.371, 12.744, 1.5], [6.371, 4.248, 1.5], [6.371, 8.496, 1.5], [2.124, 12.744, 1.5], [2.124, 4.248, 1.5], [2.124, 8.496, 1.5], [6.371, 10.62, 3.048], [6.371, 2.124, 3.048], [6.371, 6.372, 3.048], [2.124, 10.62, 3.048], [2.124, 2.124, 3.048], [2.124, 6.372, 3.048], [8.495, 10.62, 4.501], [8.495, 2.124, 4.501], [8.495, 6.372, 4.501], [4.247, 10.62, 4.501], [4.247, 2.124, 4.501], [4.247, 6.372, 4.501], [0.0, 0.0, 5.954], [0.0, 4.248, 5.954], [0.0, 8.496, 5.954], [4.247, 0.0, 5.954], [4.247, 4.248, 5.954], [4.247, 8.496, 5.954], [6.371, 12.744, 7.501], [6.371, 4.248, 7.501], [6.371, 8.496, 7.501], [2.124, 12.744, 7.501], [2.124, 4.248, 7.501], [2.124, 8.496, 7.501], [6.371, 10.642, 9.047], [6.363, 2.125, 9.068], [6.364, 6.349, 9.039], [2.124, 10.643, 9.045], [2.118, 2.097, 9.053], [2.119, 6.377, 9.01], [0.005, 6.289, 10.461], [4.232, 6.286, 10.464], [4.247, 10.744, 10.534], [0.002, 10.743, 10.534], [8.485, 2.082, 10.56], [4.243, 2.083, 10.563], [4.236, 8.487, 11.729], [0.003, 8.487, 11.731], [0.661, 4.208, 11.899], [3.562, 4.206, 11.905], [0.009, 0.076, 12.158], [4.232, 0.075, 12.158], [6.366, 8.47, 13.333], [2.12, 8.481, 13.348], [8.489, 4.733, 14.621], [4.252, 4.734, 14.625], [6.368, 10.884, 14.757], [2.121, 10.889, 14.766], [-0.002, 12.679, 14.75], [4.238, 12.678, 14.75], [6.367, 6.539, 14.941], [2.119, 6.545, 14.95], [2.118, 1.624, 15.165], [6.366, 1.594, 15.181], [8.486, 7.971, 15.516], [4.248, 7.971, 15.516], [6.367, 4.1, 16.243], [2.119, 4.121, 16.273], [8.486, 10.453, 16.453], [4.244, 10.453, 16.453], [8.491, 0.165, 17.615], [4.244, 0.165, 17.616], [6.368, 6.447, 17.766], [2.121, 6.451, 17.77], [2.12, 1.893, 17.915], [6.368, 1.895, 17.924], [6.368, 9.99, 18.187], [2.121, 9.991, 18.184], [8.491, 3.625, 18.057], [4.245, 3.625, 18.058], [8.494, 8.271, 18.131], [4.245, 8.272, 18.132], [2.115, 12.376, 19.415], [6.363, 12.376, 19.419], [4.244, 5.952, 19.466], [8.487, 5.952, 19.466], [8.494, 8.35, 20.833], [4.246, 8.35, 20.833], [2.112, 2.003, 20.716], [6.36, 2.002, 20.72], [2.122, 10.105, 20.962], [6.369, 10.105, 20.964], [4.243, 3.704, 20.936], [8.489, 3.704, 20.936], [8.492, 11.83, 21.101], [4.243, 11.83, 21.101], [2.12, 5.426, 21.16], [6.368, 5.424, 21.162], [4.224, 1.453, 22.422], [8.472, 1.453, 22.422], [6.369, 7.821, 22.467], [2.122, 7.822, 22.467], [2.092, 10.192, 23.774], [6.339, 10.192, 23.775], [4.256, 3.807, 23.763], [8.504, 3.807, 23.763]]}, "structure_relaxed_in_r2scan": {"lattice_angstrom": [[8.495, 0.0, 0.0], [0.0, 12.744, 0.0], [-2.99, -1.197, 41.36]], "species": ["Pt", "Pt", "Pt", "Pt", "Sn", "Sn", "Sn", "Sn", "Pt", "Pt", "Pt", "Pt", "Sn", "Sn", "Sn", "Sn", "Pt", "Pt", "Pt", "Pt", "Sn", "Sn", "Sn", "Sn", "In", "In", "In", "In", "In", "In", "As", "As", "As", "As", "As", "As", "In", "In", "In", "In", "In", "In", "P", "P", "P", "P", "P", "P", "In", "In", "In", "In", "In", "In", "As", "As", "As", "As", "As", "As", "In", "In", "In", "In", "In", "In", "P", "P", "P", "P", "P", "P", "In", "In", "In", "In", "In", "In", "As", "As", "As", "As", "As", "As", "In", "In", "In", "In", "In", "In", "P", "P", "P", "P", "P", "P", "In", "In", "In", "In", "In", "In", "As", "As", "As", "As", "As", "As", "In", "In", "In", "In", "In", "In", "P", "P", "P", "P", "P", "P", "In", "In", "In", "In", "In", "In", "As", "As", "Sn", "Sn", "Sn", "Sn", "Pt", "Pt", "Pt", "Pt", "Sn", "Sn", "Sn", "Sn", "Pt", "Pt", "Pt", "Pt", "Sn", "Sn", "Sn", "Sn", "Pt", "Pt", "Sn", "Sn", "Sn", "Sn", "Pt", "Pt", "Pt", "Pt", "Pt", "Pt", "Sn", "Sn", "Sn", "Sn", "Pt", "Pt", "Pt", "Pt", "Sn", "Sn", "Sn", "Sn", "Pt", "Pt", "Pt", "Pt", "Sn", "Sn", "Sn", "Sn"], "cartesian_positions_angstrom": [[2.985, 0.369, -17.515], [7.235, 0.369, -17.516], [5.114, 6.753, -17.428], [0.867, 6.757, -17.418], [7.248, 8.508, -17.17], [2.999, 8.508, -17.17], [5.1, 2.128, -17.196], [0.852, 2.127, -17.194], [7.195, 10.917, -15.856], [2.948, 10.917, -15.856], [0.887, 4.494, -15.852], [5.135, 4.493, -15.85], [7.146, 0.601, -14.812], [2.898, 0.601, -14.813], [5.325, 6.962, -14.689], [1.076, 6.959, -14.681], [3.184, 8.594, -14.447], [7.432, 8.595, -14.445], [0.788, 2.104, -14.347], [5.035, 2.104, -14.349], [7.23, 3.885, -14.234], [2.981, 3.885, -14.236], [0.878, 10.454, -14.069], [5.127, 10.451, -14.068], [0.555, 0.175, -12.309], [4.802, 0.174, -12.308], [3.934, 7.844, -11.974], [8.179, 7.848, -11.972], [4.153, 4.925, -11.812], [8.399, 4.924, -11.81], [2.572, 0.019, -10.634], [6.82, 0.018, -10.634], [6.099, 8.482, -10.496], [1.853, 8.483, -10.498], [6.265, 4.221, -10.414], [2.018, 4.221, -10.416], [6.388, 10.662, -9.015], [6.382, 2.05, -8.966], [6.353, 6.382, -8.913], [2.141, 10.662, -9.015], [2.135, 2.05, -8.966], [2.106, 6.383, -8.915], [8.495, 10.62, -7.501], [8.495, 2.124, -7.501], [8.495, 6.372, -7.501], [4.247, 10.62, -7.501], [4.247, 2.124, -7.501], [4.247, 6.372, -7.501], [0.0, 0.0, -6.048], [0.0, 4.248, -6.048], [0.0, 8.496, -6.048], [4.247, 0.0, -6.048], [4.247, 4.248, -6.048], [4.247, 8.496, -6.048], [6.371, 12.744, -4.501], [6.371, 4.248, -4.501], [6.371, 8.496, -4.501], [2.124, 12.744, -4.501], [2.124, 4.248, -4.501], [2.124, 8.496, -4.501], [6.371, 10.62, -2.952], [6.371, 2.124, -2.952], [6.371, 6.372, -2.952], [2.124, 10.62, -2.952], [2.124, 2.124, -2.952], [2.124, 6.372, -2.952], [8.495, 10.62, -1.5], [8.495, 2.124, -1.5], [8.495, 6.372, -1.5], [4.247, 10.62, -1.5], [4.247, 2.124, -1.5], [4.247, 6.372, -1.5], [0.0, 0.0, -0.047], [0.0, 4.248, -0.047], [0.0, 8.496, -0.047], [4.247, 0.0, -0.047], [4.247, 4.248, -0.047], [4.247, 8.496, -0.047], [6.371, 12.744, 1.5], [6.371, 4.248, 1.5], [6.371, 8.496, 1.5], [2.124, 12.744, 1.5], [2.124, 4.248, 1.5], [2.124, 8.496, 1.5], [6.371, 10.62, 3.048], [6.371, 2.124, 3.048], [6.371, 6.372, 3.048], [2.124, 10.62, 3.048], [2.124, 2.124, 3.048], [2.124, 6.372, 3.048], [8.495, 10.62, 4.501], [8.495, 2.124, 4.501], [8.495, 6.372, 4.501], [4.247, 10.62, 4.501], [4.247, 2.124, 4.501], [4.247, 6.372, 4.501], [0.0, 0.0, 5.954], [0.0, 4.248, 5.954], [0.0, 8.496, 5.954], [4.247, 0.0, 5.954], [4.247, 4.248, 5.954], [4.247, 8.496, 5.954], [6.371, 12.744, 7.501], [6.371, 4.248, 7.501], [6.371, 8.496, 7.501], [2.124, 12.744, 7.501], [2.124, 4.248, 7.501], [2.124, 8.496, 7.501], [6.37, 10.639, 9.04], [6.367, 2.122, 9.087], [6.366, 6.349, 9.041], [2.123, 10.639, 9.04], [2.121, 2.093, 9.075], [2.12, 6.378, 9.019], [0.001, 6.283, 10.458], [4.237, 6.28, 10.462], [4.245, 10.718, 10.513], [0.0, 10.719, 10.513], [8.489, 2.086, 10.57], [4.246, 2.087, 10.573], [4.236, 8.472, 11.72], [0.009, 8.473, 11.719], [0.662, 4.216, 11.921], [3.56, 4.214, 11.925], [0.005, 0.033, 12.166], [4.229, 0.032, 12.165], [6.369, 8.491, 13.311], [2.121, 8.508, 13.337], [8.489, 4.685, 14.656], [4.244, 4.687, 14.656], [6.367, 10.908, 14.746], [2.12, 10.917, 14.762], [-0.007, 12.711, 14.781], [4.238, 12.71, 14.78], [6.369, 6.535, 14.897], [2.122, 6.564, 14.932], [2.119, 1.639, 15.215], [6.365, 1.613, 15.226], [8.48, 7.981, 15.514], [4.257, 7.982, 15.514], [6.362, 4.122, 16.266], [2.117, 4.146, 16.293], [8.492, 10.46, 16.451], [4.255, 10.46, 16.452], [8.49, 0.176, 17.608], [4.242, 0.177, 17.607], [6.372, 6.445, 17.779], [2.124, 6.46, 17.787], [2.117, 1.908, 17.948], [6.365, 1.914, 17.958], [6.376, 9.988, 18.187], [2.128, 9.987, 18.188], [8.486, 3.631, 18.061], [4.24, 3.631, 18.06], [8.5, 8.281, 18.141], [4.257, 8.282, 18.141], [2.124, 12.377, 19.401], [6.37, 12.376, 19.401], [4.242, 5.962, 19.477], [8.493, 5.961, 19.477], [8.501, 8.359, 20.845], [4.248, 8.359, 20.846], [2.124, 1.994, 20.745], [6.372, 1.992, 20.752], [2.119, 10.128, 20.989], [6.367, 10.123, 20.98], [4.26, 3.704, 20.93], [8.506, 3.704, 20.933], [8.491, 11.859, 21.083], [4.244, 11.859, 21.083], [2.127, 5.433, 21.159], [6.375, 5.428, 21.164], [4.237, 1.471, 22.447], [8.485, 1.47, 22.446], [6.38, 7.828, 22.463], [2.133, 7.833, 22.47], [2.098, 10.191, 23.797], [6.345, 10.187, 23.793], [4.264, 3.845, 23.759], [8.511, 3.845, 23.759]]}}], "notes_on_the_results": {"notes": ["at electron barriers under 0.10 eV the Fermi level is inside r²SCAN's own conduction band, whose electrons may hold the barrier up", "the search could add or remove atoms at the chemical potentials given, as if from a reservoir, and the interface energy includes what that gained; had the two crystals been their only source, with pure elements left over or the alloy's proportions shifted, the same cells would give 1.18 J/m², or less if those elements reacted in turn", "along (001) this ordered alloy is a stack of pure planes, and the search tried only three of each face's four endings, so which parent compound's layer meets the contact, and a surplus of up to a plane, may come from that limit or from only a slight preference"]}, "run_times": ["structure search with the learned potential PET-MAD (180 atoms): 997 s on 16 vCPUs (AMD EPYC).", "r²SCAN relaxation in our DFT code (180 atoms): 154 s on 60 vCPUs (AMD EPYC).", "r²SCAN single point in our DFT code (180 atoms): 404 s on 60 vCPUs (AMD EPYC)."]}